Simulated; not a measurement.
{"formula": "AgCdInSe3", "space_group": "Cm", "property": "Raman spectrum", "method": {"name": "harmonic modes at Γ, from force constants by displacements in r²SCAN+rVV10, and Born charges and Raman tensors by perturbation theory in r²SCAN, with Placzek's formula for a powder's areas at 532 nm and 300 K, off resonance", "program": "The DFT code, with our own scripts for the modes, their symmetries and their areas", "known_error": "In our tests on 40 insulators, half of 110 measured Raman lines were met within 1.4%, and nine in ten within 7%."}, "notes": ["Strongest means of largest area. Widths aren't calculated, and a narrow line may stand taller.", "Stability away from Γ wasn't calculated.", "The remaining notes are on the crystal's structure and ground state.", "r²SCAN+rVV10 puts Cu's and Ag's filled d levels too high, so such a compound's gap is typically 0.6 to 1.1 eV too narrow, and can close."], "caution": "Some of these results are doubtful; see the notes after them.", "structure": {"cell": {"a": 14.222, "b": 4.262, "c": 6.125, "beta": 115.62}, "sites": [["Ag", "2a", 0, 0, 0], ["Cd", "2a", 0.3344, 0, 0.3319], ["In", "2a", 0.6626, 0, 0.6458], ["Se", "2a", 0.1652, 0, 0.9042], ["Se", "2a", 0.4988, 0, 0.2459], ["Se", "2a", 0.831, 0, 0.5826]], "relaxed_in": "r²SCAN+rVV10", "starting_structure": "a calculated one, made by putting other elements into a structure from the Materials Project or the Crystallography Open Database and relaxing it with the learned potential PET-OMat"}, "values": {"lines_allowed_by_symmetry": 15, "strongest_line_cm-1": null, "strongest_line_percent_of_area": null, "strongest_line_efficiency_1e-9_per_cm_per_sr": null, "total_efficiency_1e-9_per_cm_per_sr": null, "lines": [{"frequency_cm-1": 22, "symmetry": "A″", "area_percent_of_strongest": null, "kinetic_energy_and_motion": "Ag 46%, Se 31%, Cd 19%"}, {"frequency_cm-1": 46, "symmetry": "A″", "area_percent_of_strongest": null, "kinetic_energy_and_motion": "In 41%, Se 29%, Cd 28%"}, {"frequency_cm-1": 50, "symmetry": "A′", "area_percent_of_strongest": null, "kinetic_energy_and_motion": "Ag 48%, Se 21%, Cd 18%"}, {"frequency_cm-1": 57, "symmetry": "A′", "area_percent_of_strongest": null, "kinetic_energy_and_motion": "Ag 31%, Cd 29%, Se 21%"}, {"frequency_cm-1": 112, "symmetry": "A′", "area_percent_of_strongest": null, "kinetic_energy_and_motion": "Ag 41%, Cd 26%, Se 17%"}, {"frequency_cm-1": 116, "symmetry": "A′", "area_percent_of_strongest": null, "kinetic_energy_and_motion": "Cd 32%, Ag 28%, Se 21%"}, {"frequency_cm-1": 151, "symmetry": "A′", "area_percent_of_strongest": null, "kinetic_energy_and_motion": "Se 90%"}, {"frequency_cm-1": 154, "symmetry": "A″", "area_percent_of_strongest": null, "kinetic_energy_and_motion": "Se 63%, Ag 30%"}, {"frequency_cm-1": 162, "symmetry": "A′", "area_percent_of_strongest": null, "kinetic_energy_and_motion": "Se 63%, Cd 22%; stretches Cd–Se"}, {"frequency_cm-1": 175, "symmetry": "A″", "area_percent_of_strongest": null, "kinetic_energy_and_motion": "Se 65%, Cd 26%; stretches Cd–Se"}, {"frequency_cm-1": 179, "symmetry": "A′", "area_percent_of_strongest": null, "kinetic_energy_and_motion": "Se 85%"}, {"frequency_cm-1": 183, "symmetry": "A″", "area_percent_of_strongest": null, "kinetic_energy_and_motion": "Se 70%, In 25%; stretches In–Se"}, {"frequency_cm-1": 183, "symmetry": "A′", "area_percent_of_strongest": null, "kinetic_energy_and_motion": "Se 69%, Cd 26%; stretches Cd–Se"}, {"frequency_cm-1": 212, "symmetry": "A′", "area_percent_of_strongest": null, "kinetic_energy_and_motion": "Se 68%, In 29%; stretches In–Se"}, {"frequency_cm-1": 225, "symmetry": "A′", "area_percent_of_strongest": null, "kinetic_energy_and_motion": "Se 62%, In 36%; stretches In–Se"}], "optical_modes_by_where_symmetry_allows_them": {"Raman and infrared": "10A′ + 5A″"}, "mean_electronic_permittivity": null}, "ground_state": {"method": "r²SCAN+rVV10", "program": "dft", "energy_above_hull_meV_per_atom": 14, "magnetic_order": "none"}, "notes_on_the_results": {"notes": ["In r²SCAN+rVV10 the crystal has almost no gap, so any laser would be in resonance.", "In r²SCAN+rVV10 the least direct gap is only 0.18 eV, which is too small for us to rely on the response to a field.", "In r²SCAN+rVV10 the least direct gap is only 0.18 eV, which is too small for us to rely on a response of third order. So the lines' areas, the permittivity and any longitudinal frequency are unsettled, and nothing that rests on them counts as a value.", "Its lines under 50 cm⁻¹ aren't counted among the strongest, in the shares or in the efficiencies. They lie close to the laser's own line, and their areas go nearly as the inverse square of an unsure frequency. As calculated, and in percent of the strongest line above 50 cm⁻¹, those areas are 43 at 22, 17 at 46 and 16 at 50 cm⁻¹.", "By the unsettled areas, the line of largest area above 50 cm⁻¹, at 183 cm⁻¹ and of symmetry A′, has an efficiency of 12625 × 10⁻⁹ per cm and steradian, and 19% of the area of all the transverse lines above 50 cm⁻¹. Together, they have 65593 in the same unit.", "The line at 225 cm⁻¹ is 83% as strong as the strongest, so a small error could make them change places.", "A spectrum might not resolve the strongest and the line at 182.9 cm⁻¹. As one line, they would have an efficiency of 16605 × 10⁻⁹ per cm and steradian, but only vibrations that symmetry makes equal count as one line here.", "With a least direct gap of only 0.18 eV in r²SCAN+rVV10, the Raman strengths are rough, and in our test a gap of 1.2 eV gave ZnO the wrong strongest line. They grow fast as a gap narrows, so any error in the gap shows in them, and a laser of 2.33 eV that is near the real gap, or above it, gives other strengths, by resonance.", "Polar modes are given at their transverse frequencies, with only the Raman area that is scattered within about 15 cm⁻¹ of those. Their longitudinal and oblique waves scatter at other frequencies, up to 238 cm⁻¹, and are left out of the lines, the total and the shares."]}, "run_times": {"this_property": ["r²SCAN+rVV10 finite-difference Γ-point phonons with their ground state (6 atoms, 243 k-points): 9.7 min on 4 vCPUs (Intel Xeon Platinum 8259CL).", "r²SCAN+rVV10 finite-difference Γ-point phonons with their ground state (6 atoms, 960 k-points): 5.4 min on 16 vCPUs (AMD EPYC).", "r²SCAN DFPT permittivity and Born charges with their ground state (6 atoms, 243 k-points, 243-point k-mesh for the density and further k-points of its own for the field's response): 3.5 min on 4 vCPUs (Intel Xeon 6975P-C).", "r²SCAN DFPT Raman tensors and χ⁽²⁾ with their ground state (6 atoms, 144 k-points, 847-point k-mesh for the density and further k-points of its own for the field's response): 7.5 min on 16 vCPUs (AMD EPYC).", "Together these used 4.3 vCPU-hours."]}}